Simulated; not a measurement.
{"formula": "KNiVO4·H2O", "space_group": "Pmn2_1", "property": "band gap", "method": {"name": "HSE06, without phonons or spin–orbit coupling", "program": "dft", "known_error": "In our tests on 44 magnetic insulators of 3d metals, HSE06 missed the measured gap, mostly an edge of absorption, by 0.7 eV on average, and was usually too wide."}, "notes": ["Excitations within a partly filled d shell can absorb light far below this gap.", "Coordinates of k are in the reciprocal axes of the conventional cell.", "The remaining notes are on the crystal's structure and ground state.", "r²SCAN+U can choose the wrong magnetic order, or give one to a crystal that really has none."], "values": {"band_gap_eV": 4.62, "gap_type": "indirect", "valence_top_at": "zone-boundary point k = (0, 0.5, 0.5)", "conduction_bottom_at": "zone-boundary point k = (0.5, 0, 0.5)", "least_direct_gap_eV": 4.69, "least_direct_gap_at": "zone-boundary point k = (0, 0, 0.5)", "sizes_of_the_largest_moments_within_atomic_spheres_μB": {"Ni": 1.7}}, "structure": {"cell": {"a": 5.758, "b": 8.349, "c": 4.76}, "sites": [["K", "2a", 0, 0.0575, 0], ["Ni", "2a", 0, 0.4893, 0.1456], ["V", "2a", 0, 0.713, 0.5653], ["O", "2a", 0, 0.3013, 0.4384], ["O", "2a", 0, 0.6919, 0.9178], ["O", "2a", 0, 0.9099, 0.4979], ["O", "4b", 0.2425, 0.6179, 0.4176], ["H", "4b", 0.1333, 0.319, 0.563]], "relaxed_in": "r²SCAN+U (U = 2.4 eV on Ni and 1 eV on V)", "starting_structure": "a calculated one from the Open Quantum Materials Database"}, "ground_state": {"method": "r²SCAN+U", "program": "dft", "energy_above_hull_meV_per_atom": 13, "band_gap_eV": 3.53, "magnetic_order": "antiferromagnetic"}, "run_times": {"this_property": ["HSE06 single point with band energies (20 atoms, 24 k-points, bands at 4 k-points, spin-polarised): 1.7 min on 16 vCPUs (Intel Xeon)."]}}